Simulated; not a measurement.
{"formula": "ScHf5Co6", "space_group": "Cmmm", "property": "Bader charges", "method": {"name": "r²SCAN, with Bader's analysis of the density", "program": "our DFT code", "known_error": "In our tests on over 100 crystals, our DFT code's and VASP's mean charges of an element differed by 0.01 e in the median, and by about 0.3 e at most, in perchlorates, where our DFT code's match a calculation with all the electrons."}, "notes": ["A Bader charge is not an oxidation state: in a salt it's usually smaller, and in an alloy it also counts how the atoms share the space.", "Our own script averages the atoms' charges, and gives any maximum of the density on a bond between two like atoms of a non-metal or metalloid to those atoms.", "Electrons between the atoms, as in an electride, count as an atom's unless the density has a maximum there.", "The values leave out spin–orbit coupling.", "The remaining notes are on the crystal's structure and ground state.", "r²SCAN can give a metal moments that are too large, or that the real one lacks, and can choose the wrong order."], "values": {"mean_charges_e": {"Sc": 1.49, "Hf": 1.37, "Co": -1.39}, "mean_basin_volumes_Å3": {"Sc": 10.5, "Hf": 14.2, "Co": 18.1}}, "structure": {"cell": {"a": 4.476, "b": 13.429, "c": 6.326}, "sites": [["Sc", "2a", 0, 0, 0], ["Hf", "2d", 0, 0, 0.5], ["Hf", "4i", 0, 0.3343, 0], ["Hf", "4j", 0, 0.3339, 0.5], ["Co", "4l", 0, 0.5, 0.2549], ["Co", "8n", 0, 0.1687, 0.2515]], "relaxed_in": "r²SCAN", "starting_structure": "a calculated one from the Alexandria database"}, "ground_state": {"method": "r²SCAN", "program": "our DFT code", "energy_above_hull_meV_per_atom": 0, "magnetic_order": "ferromagnetic"}, "run_times": {"this_property": ["Our DFT code, r²SCAN single point with Bader charges (12 atoms, 480 k-points, spin-polarised): 68 s on 16 vCPUs (Intel Xeon)."]}}